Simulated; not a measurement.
{"material": "amorphous Ca₀.₉B₀.₁O₁.₀₅ on GaN", "family": "amorphous insulators on GaN and silicon carbide", "design": {"channel": "GaN", "host": "Ca", "guest": "B", "share": 0.1, "nitrogen": 0}, "what": "band alignment of amorphous Ca₀.₉B₀.₁O₁.₀₅ on GaN(0001)", "method": "The line-up is the mean of 10 stacks in r²SCAN, and the insulator's edges are the median of 6 vibrating cells in dielectric-dependent PBE0. All were quenched with the learned potential PET-MAD. The channel's edges are HSE06's, with spin–orbit coupling. The code is our DFT code, but for the channel's lattice and spin–orbit shift and the permittivity, which are VASP's. The interfaces are abrupt, with no interlayer. A stack has a gap if r²SCAN gives it over 0.3 eV at its one k-point. The others are averaged in, and the barriers are unsound if they are the majority. The optical permittivity is from r²SCAN in VASP.", "check_against_measurements": {"summary": "Barriers for holes were compared with 18 photoemission values from three groups, mostly of simple oxides on GaN. A change of insulator within one group's values was 0.63 eV off, against 1.03 eV for predicting no change, but among the metal oxides alone it was hardly better than predicting no change. Barriers for electrons failed the same check (1.6 eV off, no better than no change), and oxynitrides, the interface's own dipole and the other properties are unchecked.", "properties": {"barrier for holes": {"bar": "missed, with an error in a change of 0.63 eV, where 0.5 was allowed and predicting no change gives 1.03", "least_change_taken_as_resolved": "0.65 eV"}}, "failed": {"barrier for electrons": "an error in a change of 1.63 eV, against a bar of 0.50 and 1.60 for predicting no change"}}, "known_limit": "Against 12 measured cases on GaN and SiC, ten of this method's conduction edges were within about 0.8 eV, as often high as low. MgO's was about 3 eV too low, and that of an oxide of Al and Ti 1.5 eV too high. So a change in the barrier for electrons between insulators was no better than predicting none.", "caveats": ["By our own rule, a cell is partly crystallised if its cations' strongest Bragg peak is over half a perfect crystal's. Glassy ones have 0.15 to 0.4 of it, and some lie between.", "The hybrid's gaps of these glasses can miss those of real films by about 2 eV either way. Silica's is 9.9 eV against a measured 8.9 (Afanas'ev and Stesmans, 2000), and MgO's barriers on GaN are 2.3 eV for holes and 0.1 for electrons, against a measured 1.2 and 2.8 (Supardan and colleagues, 2019)."], "percent_of_stacks_with_a_gap": 100.0, "channel_gap_ev": 3.154, "values": {"electron_barrier_ev": 1.501, "hole_barrier_ev": 0.541, "insulator_gap_ev": 5.196}, "standard_errors_of_sampling": {"electron_barrier_ev": 0.23, "hole_barrier_ev": 0.216, "insulator_gap_ev": 0.097}, "partly_crystallised_but_counted_with_the_rest": {"stacks": "0 of 10", "cells_of_the_glass": "0 of 6"}, "definitions": "The barrier for holes is the channel's valence edge less the insulator's, and that for electrons is the insulator's conduction edge less the channel's. By our own rule, the glass's valence edge passes over one filled level for every 20 anions, which in oxides usually puts it 0.2 to 0.7 eV under the highest, and with nitrogen can put it further. Its conduction edge passes over up to as many empty levels that are spread over fewer than ten atoms.", "run_times": ["r²SCAN and HSE06 on the channel's crystal in our DFT code (4 atoms): 11 s on 16 vCPUs (Intel Xeon).", "melt, quench and vibrations of the glass with PET-MAD, 6 runs (115 atoms): 970 to 2,468 s each on 4 vCPUs (AMD EPYC, Intel Xeon).", "r²SCAN relaxation of the glass in our DFT code, 6 runs (115 atoms): 126 to 881 s each on 16 vCPUs (AMD EPYC).", "levels of the glass in our DFT code, once with HSE06 and twice with dielectric-dependent PBE0, 6 runs (115 atoms): 357 to 658 s each on 16 vCPUs (AMD EPYC, Intel Xeon).", "melt and quench of the insulator on the channel with PET-MAD, 10 runs (298 atoms): 792 to 4,414 s each on 16 vCPUs (AMD EPYC, Intel Xeon).", "r²SCAN relaxation of the stack in our DFT code, 10 runs (388 atoms): 609 to 1,426 s each on 16 vCPUs (AMD EPYC, Intel Xeon)."]}